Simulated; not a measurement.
{"film": "amorphous Ga–Zn oxide (Ga:Zn = 1:2)", "defect": "one H in an oxygen vacancy", "method": "Plane-wave PAW DFT in VASP 6.6.1, with the potentials In_d, Ga_d_GW, Zn, O and H, at 450 eV, in a periodic amorphous cell of about 72 metal atoms, made self-consistent at the one k-point (¼, ¼, ¼). Each run begins with a rough one in PBEsol, which in a charged cell gives a BRMIX warning, as it starts from neutral atoms. Every run is a single point at a structure that r²SCAN relaxed in our DFT code, in a cell that a learned potential had quenched. A defect's structure is a minimum from a search about one site. It needn't be the lowest there, nor its charge the stable one. The cell has one defect for about 100 O, and a uniform background cancels any charge. Its O are matched to the perfect film's by the least movement, which also names any vacant site, and a distance from the defect is from the nearest of that site and its H. r²SCAN and LAK are meta-GGAs, and HSE06 is a screened hybrid. A hyperfine coupling, as ESR or ENDOR sees it, is between the cell's one unpaired electron and a nucleus, with the atoms at rest, scalar relativity and no spin–orbit coupling. It has an isotropic (Fermi contact) part and a dipolar one, and its principal values include both. The core's polarisation is included for O, and left out for the metals. The nuclear g-factors are 5.586 for ¹H, −0.758 for ¹⁷O, 1.231 for ¹¹⁵In, 1.344 for ⁶⁹Ga and 0.350 for ⁶⁷Zn, from PySCF's table. An atom's spin is that within its own sphere, so the atoms' spins add up to less than one, and H's small sphere holds only about 37% of a neutral H atom's. The spread is the share of the atoms over which the spin lies, by the participation ratio of their spins' sizes. The pattern's standard deviation is that in field of all the ESR lines together, resolved splittings included, from the couplings of all the cell's In, Ga and H, taken as those isotopes, over all directions, at a g of 2 and in a much greater field. It isn't one line's width, and where one nucleus gives most of it, ESR may see separate lines. In, Ga and Zn count as bonded to O within 2.65, 2.35 and 2.5 Å, and to H within 2.45, 2.2 and 2.25, and H to O within 1.3.", "film's_making": "The film is modelled by 7 cubic, periodic and stoichiometric cells of 156 atoms, with no surface and no hydrogen of their own. A learned potential cooled each from a melt, at 30 K/ps from 1,900 to 700 K, at no pressure. Most compositions were cooled more slowly, but those like this one then tend to crystallise. 1 more of this film's cells was dropped for beginning to crystallise. r²SCAN relaxed the cells to zero pressure, though a cube keeps a shear stress of about 1 GPa, and aged them: it put a vacancy (neutral, and +2) or a proton at each O, or a hydride beside each metal atom, relaxed, undid that and relaxed again, and kept any form that was over 0.04 eV lower with no O–O or metal–metal bond. A wider search can still find lower ones. A sputtered or ALD film isn't made so, and its structure may differ.", "known_errors": "Such a form is almost never the stable one, and many sites have none. Of about 2,100, 99% lay over the mean of the two neighbouring charges in HSE06, and a neutral H atom by 1.7 to 3.2 eV. In eight small radicals in r²SCAN, each element's largest principal values were on average within 3% of those of PySCF with all electrons. In another, whose spin lies in a p orbital of O, r²SCAN's isotropic part there was 50% too large, and HSE06's 4%. At a Zn with spin in its d shell, the core's term that is left out can exceed the isotropic coupling. In six defects' cells in r²SCAN, four k-points moved the largest isotropic coupling by at most 3%, though in three the gap closed, so a larger cell, which wasn't tried, might not hold the electron so. LAK's and HSE06's values are at r²SCAN's structure, and would differ at their own. No second code has repeated a film.", "lab_check": "Against the largest principal values at ten nuclei, of interstitial Zn in ZnSe, H in CaF₂, muonium in MgO and the radicals ZnH, GaO and InO, HSE06's median miss was 5%, with eight within 30%, which passes our bars of 15% and three quarters. r²SCAN's was 5%, and LAK's 6%. But the only Ga and In among them, in GaO and InO, were 46 and 68% too small in HSE06, 30 and 44% in r²SCAN, and 10 and 12% in LAK. We found no measured coupling of a vacancy, or in a film.", "series": "Hyperfine couplings: single H atoms in oxygen vacancies in amorphous Ga–Zn oxide (Ga:Zn = 1:2)", "cell": {"name": "cell 5, site 116, from a later search", "atoms_with_no_defect": "Ga24 Zn48 O84", "side_Å": 12.67, "film's_density_g/cm³": 5.14}, "charge": "0", "hydrogen_is": "H on metal", "metals_about_the_vacant_site_in_the_perfect_film": "Ga2Zn", "atoms_within_4_Å_of_the_defect_or_described_below,_by_their_numbers_in_this_cell,_xyz_in_Å": "the vacant site: -0.09 0.15 -0.47; H 155: 0.00 0.00 0.00; Ga 13: -0.65 0.05 1.54; Zn 46: 1.53 0.56 -0.63; Ga 1: -0.44 0.60 -2.53; O 76: 0.82 -0.15 2.62; O 142: 0.57 -0.96 -3.03; O 148: 0.49 2.99 -0.77; O 96: -1.63 -1.68 1.73; O 139: -0.21 2.15 1.99; O 132: -2.23 0.21 -2.58; O 130: -2.35 0.75 1.77; O 114: 2.47 1.68 0.87; Zn 52: -0.85 -2.97 0.53; O 151: 2.99 -0.73 -0.96; Ga 20: 1.07 2.94 0.99; O 122: 2.28 1.52 -2.33; O 116: 0.99 -2.99 1.19; O 84: -1.61 -2.76 -1.35; Zn 35: -2.94 -1.42 -1.74; Zn 33: -0.08 -2.83 -2.54; Zn 47: 1.15 -2.02 2.88; Zn 48: 2.54 -1.35 -2.76; O 103: -0.22 1.63 -4.09; O 87: -3.85 -0.96 -0.14; Zn 62: -2.04 2.83 1.83; Ga 18: -3.47 -0.83 1.72; Ga 12: -3.94 0.84 -3.01", "about_this_form": ["In r²SCAN this form's highest filled level lies over the conduction edge or within 0.3 eV of it, so in a larger cell the band may take its electrons."], "electrons": "one more than O²⁻, OH⁻, H⁻ and H₂ need", "spin's_spread": {"r²SCAN": 0.036, "LAK": 0.035, "HSE06": 0.032}, "atom_with_the_most_spin_in_its_sphere": {"r²SCAN": "Ga 1", "LAK": "Ga 1", "HSE06": "Ga 1"}, "nuclei,_which_are_any_H_and_the_atoms_with_the_most_spin_or_contact_density": [{"nucleus": "¹H of atom 155", "neighbours_(and_how_many_O_each_metal_has)": "Ga at 1.67 Å (4 O), Zn at 1.75 Å (3 O); nearest O at 2.75 and 2.92 Å", "spin_in_s,_p_and_d": {"r²SCAN": "0.013 0.003 0.000", "LAK": "0.012 0.003 0.000", "HSE06": "0.012 0.003 0.000"}, "isotropic_coupling_MHz": {"r²SCAN": 54.5, "LAK": 48.6, "HSE06": 47.1}, "principal_values_MHz": {"r²SCAN": [46.1, 47.5, 69.8], "LAK": [39.8, 41.2, 64.8], "HSE06": [37.9, 39.4, 64.0]}}, {"nucleus": "⁶⁹Ga of atom 1", "neighbours": "O at 1.83, 1.89 and 1.93 Å; nearest metal Zn at 2.74 Å", "from_the_defect_Å": 2.14, "in_the_perfect_film": "O at 1.86, 1.86, 1.91 and 1.92 Å; nearest metal Zn at 3.03 Å", "moved_from_there_Å": 0.27, "spin_in_s,_p_and_d": {"r²SCAN": "0.161 0.114 0.001", "LAK": "0.169 0.117 -0.001", "HSE06": "0.170 0.118 0.004"}, "isotropic_coupling_MHz": {"r²SCAN": 3187, "LAK": 3380, "HSE06": 3328}, "principal_values_MHz": {"r²SCAN": [3116, 3118, 3327], "LAK": [3302, 3303, 3534], "HSE06": [3252, 3255, 3477]}}, {"nucleus": "¹⁷O of atom 142", "neighbours_(and_how_many_O_each_metal_has)": "Ga at 1.93 Å (3 O), Zn at 2.02 Å (4 O), Zn at 2.02 Å (4 O), Zn at 2.04 Å (4 O)", "from_the_defect_Å": 2.87, "in_the_perfect_film": "Ga at 1.91 Å (4 O), Zn at 2.00 Å (4 O), Zn at 2.00 Å (4 O), Zn at 2.04 Å (4 O)", "moved_from_there_Å": 0.04, "spin_in_s,_p_and_d": {"r²SCAN": "0.009 0.056 0.000", "LAK": "0.009 0.059 0.000", "HSE06": "0.010 0.057 0.000"}, "isotropic_coupling_MHz": {"r²SCAN": -82, "LAK": -81, "HSE06": -86}, "principal_values_MHz": {"r²SCAN": [-70, -70, -104], "LAK": [-70, -70, -103], "HSE06": [-74, -74, -109]}}, {"nucleus": "⁶⁹Ga of atom 13", "neighbours": "O at 1.83, 1.86, 2.00 and 2.19 Å; H at 1.67 Å; nearest metal Ga at 2.96 Å", "from_the_defect_Å": 1.67, "in_the_perfect_film": "O at 1.84, 1.88, 1.90, 2.00 and 2.14 Å; nearest metal Zn at 2.73 Å", "moved_from_there_Å": 0.31, "spin_in_s,_p_and_d": {"r²SCAN": "0.020 0.028 0.004", "LAK": "0.020 0.028 0.004", "HSE06": "0.020 0.029 0.005"}, "isotropic_coupling_MHz": {"r²SCAN": 379, "LAK": 366, "HSE06": 382}, "principal_values_MHz": {"r²SCAN": [360, 361, 417], "LAK": [346, 347, 404], "HSE06": [362, 363, 419]}}, {"nucleus": "¹⁷O of atom 132", "neighbours_(and_how_many_O_each_metal_has)": "Ga at 1.83 Å (3 O), Ga at 1.88 Å (4 O), Zn at 1.96 Å (4 O)", "from_the_defect_Å": 3.01, "in_the_perfect_film": "Ga at 1.86 Å (4 O), Ga at 1.87 Å (4 O), Zn at 1.96 Å (4 O)", "moved_from_there_Å": 0.09, "spin_in_s,_p_and_d": {"r²SCAN": "0.007 0.036 0.000", "LAK": "0.007 0.042 0.000", "HSE06": "0.007 0.036 0.000"}, "isotropic_coupling_MHz": {"r²SCAN": -66.4, "LAK": -67.0, "HSE06": -65.3}, "principal_values_MHz": {"r²SCAN": [-58.5, -58.8, -82.0], "LAK": [-58.7, -59.0, -83.3], "HSE06": [-57.3, -57.5, -81.1]}}, {"nucleus": "⁶⁷Zn of atom 46", "neighbours": "O at 1.98, 2.09 and 2.10 Å; H at 1.75 Å; nearest metal Ga at 2.74 Å", "from_the_defect_Å": 1.68, "in_the_perfect_film": "O at 1.90, 1.96, 2.02 and 2.07 Å; nearest metal Ga at 2.73 Å", "moved_from_there_Å": 1.04, "spin_in_s,_p_and_d": {"r²SCAN": "0.008 0.012 0.014", "LAK": "0.007 0.013 0.013", "HSE06": "0.011 0.015 0.013"}, "isotropic_coupling_MHz": {"r²SCAN": 39.7, "LAK": 33.1, "HSE06": 47.8}, "principal_values_MHz": {"r²SCAN": [34.5, 36.9, 47.7], "LAK": [27.8, 29.8, 41.6], "HSE06": [42.4, 44.5, 56.6]}}, {"nucleus": "⁶⁹Ga of atom 12", "neighbours": "O at 1.81, 1.82, 1.88 and 1.90 Å; nearest metal Zn at 2.78 Å", "from_the_defect_Å": 4.67, "in_the_perfect_film": "O at 1.80, 1.82, 1.87 and 1.90 Å; nearest metal Zn at 2.75 Å", "moved_from_there_Å": 0.1, "spin_in_s,_p_and_d": {"r²SCAN": "0.002 0.002 0.001", "LAK": "0.002 0.002 0.001", "HSE06": "0.002 0.002 0.001"}, "isotropic_coupling_MHz": {"r²SCAN": 46.5, "LAK": 38.9, "HSE06": 38.9}, "principal_values_MHz": {"r²SCAN": [44.4, 44.7, 50.5], "LAK": [36.7, 37.1, 43.1], "HSE06": [36.7, 36.9, 43.0]}}], "ESR_pattern's_standard_deviation_mT": {"whole": {"r²SCAN": 128.3, "LAK": 135.9, "HSE06": 133.9}, "without_the_nucleus_that_adds_most": {"r²SCAN": 15.4, "LAK": 14.8, "HSE06": 15.4}}, "run_times": ["r²SCAN single point with spin, and hyperfine couplings, in VASP (156 atoms): 1,437 s on 16 vCPUs (Intel Xeon).", "LAK single point with spin, and hyperfine couplings, in VASP (156 atoms): 981 s on 16 vCPUs (Intel Xeon).", "HSE06 single point with spin, and hyperfine couplings, in VASP (156 atoms): 3,066 s on 32 vCPUs (AMD EPYC)."]}